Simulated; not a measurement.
{"formula": "La2SiO5", "space_group": "P2_1/c", "property": "pair of antisites", "of": {"defect": "La and Si on each other's sites", "ends_as": "another defect, in which an exchanged atom lies far from the site that it was given", "charge": 0}, "method": {"name": "r²SCAN supercell, relaxed in a fixed cell", "program": "dft", "known_error": "It wasn't checked against measurement; in seven tests a larger cell changed it by up to 0.34 eV, and may change it by more where the two atoms aren't neighbours or leave their sites."}, "notes": ["Two nearby atoms of unlike elements, from among La and Si, were exchanged in a supercell of 96 atoms that repeats every 10.3 Å, and all atoms were relaxed in the fixed cell.", "Only the neutral defect was calculated, though in a crystal with a gap a charged one may cost less.", "An element's sites are numbered in the order in which the structure lists them.", "The remaining notes are on the crystal's structure and ground state.", "The gap in r²SCAN is typically 20 to 30% too narrow, by our tests."], "caution": "Some of these results are doubtful; see the notes after them.", "values": {"energy_to_exchange_two_nearby_atoms_eV": 4.8}, "structure": {"cell": {"a": 9.307, "b": 7.591, "c": 7.023, "beta": 108.86}, "sites": [["La", "4e", 0.0106, 0.125, 0.233], ["La", "4e", 0.3895, 0.1566, 0.0947], ["Si", "4e", 0.299, 0.5755, 0.0421], ["O", "4e", 0.112, 0.1269, 0.9531], ["O", "4e", 0.1207, 0.6313, 0.9944], ["O", "4e", 0.2916, 0.0725, 0.3674], ["O", "4e", 0.3656, 0.0372, 0.7515], ["O", "4e", 0.4087, 0.7412, 0.0529]], "relaxed_in": "r²SCAN", "starting_structure": "a calculated one from the Materials Project"}, "ground_state": {"method": "r²SCAN", "program": "dft", "energy_above_hull_meV_per_atom": 0, "magnetic_order": "none"}, "notes_on_the_results": {"notes": ["The cheapest pair is La1–Si (3.69 Å), whose exchange takes 4.80 eV.", "The exchanged Si ends 1.1 Å and the exchanged La ends 1.1 Å from the site that it was given, so the energy is that of what the swap turns into, and not of a plain pair of antisites. The distances that shorten by 0.4 Å or more, to under 3.6 Å, are 1 La–O from 3.18 to 2.48 Å, 2 O–Si from 2.41 to 1.63 Å, 2 O–Si from 2.50 to 1.65 Å, 1 La–Si from 3.73 to 3.11 Å, 1 La–O from 3.75 to 2.69 Å, 1 La–O from 4.20 to 2.71 Å and 20 more, which may include new bonds. Besides, 1 Si, 1 La and 4 O move by 0.8 to 1.1 Å.", "The crystal's gap in r²SCAN is 5.10 eV, and the swap leaves 2.0 empty states in it, about 4.8 eV above the valence band. Further empty levels lie down to about 0.2 eV under the conduction band, and its filled levels lie up to about 0.2 eV above the valence band.", "A learned potential (PET-OMat) gave DFT its first guesses. It also pushed the atoms around this pair to look for other minima, and the lowest that it reached in that way led DFT to the form that counts. Also relaxed: La1–Si (3.69 Å) from its first guess, 0.49 eV higher; La1–Si (3.24 Å), 0.58 eV higher. Further pairs were relaxed only with that potential, which puts La2–Si (3.28 Å) and La2–Si (3.24 Å) higher, though it can misrank them.", "The remaining notes are on the crystal's structure and ground state.", "Learned potentials relaxed some other structures of this formula and put them higher, and DFT didn't calculate them, so one may still be lower."]}, "run_times": {"this_property": ["The learned potential PET-OMat, relaxations of a supercell with an antisite pair (96 atoms, 4 defect positions): 3.0 min on 16 vCPUs (AMD EPYC).", "r²SCAN relaxation in a fixed cell, 4 runs (96 atoms, 8 k-points): from 44 s (6 steps) to 77 s (8 steps) on 16 vCPUs (AMD EPYC), summing to 4.1 min.", "r²SCAN single point, 8 runs: from 11 s (32 atoms, 36 k-points) to 2.4 min (96 atoms, 8 k-points, spin-polarised) on 16 vCPUs, summing to 8.8 min.", "r²SCAN single point (32 atoms, 24 k-points): 22 s on 4 vCPUs (AMD EPYC).", "Together these used 4.3 vCPU-hours.", "Its runs, timed or not, include those on the perfect crystal."]}}